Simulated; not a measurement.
{"subject": "Diffusion of one Ru adatom on Cu(100) with W in a quarter of its top layer", "series": ["Adatoms on Cu(100) with W in a quarter of its top layer, in which the adatom changes", "Ru adatoms on Cu(100), with a solute in a quarter of its top layer, in which the solute changes"], "substrate": "The cell has Cu₇₆W₄ and one adatom, in 10.08 × 10.08 Å at 90°, and is 22.6 Å high. It was cut from the fcc crystal (a = 3.564 Å in PBEsol), with close-packed rows along x, and its lowest 32 atoms are held. The added element's arrangement is a chosen model, p(2×2), and wasn't compared with others, such as mixed, clustered or misfitted ones. In PBEsol the slab's moments of over 0.3 μB are of both signs. The clean slab was relaxed in each semilocal method, also from one random shake, which found nothing lower by over 0.02 eV. The lowest site's slab was also relaxed without its adatom. It ended under that clean slab, by 0.51 eV in PBEsol (with atoms moved by up to 1.3 Å), 0.38 eV in r²SCAN+rVV10 (with atoms moved by up to 1.3 Å) and 0.48 eV in RPBE (with atoms moved by up to 1.4 Å). So there adsorption energies count from that reconstructed layer, which this cell's size may select, and whose arrangement the site may or may not share. The clean surface's other values, the changes from it and the names of places are of the first structure. No other reconstruction was tried, whatever the real face does.", "method": {"PBEsol": "Plane-wave PAW in the DFT code, with a cutoff of 420 eV (the middle of a smooth one), 3 × 3 k-points centred on Γ, Gaussian smearing of 0.15 eV extrapolated to zero, and a dipole correction. Spin is collinear, with a free moment. Each site and saddle is converged to 0.03 eV/Å on DFT's own forces, and each saddle's DFT curvature along its path is negative or nearly zero, unless a doubt says otherwise. Forces had an SCF tolerance of 1e-6 eV an atom, which is looser than the default. Each energy had the default, and the program's search for lower electronic states. In a magnetic slab that search keeps the order of the slab's moments.", "r²SCAN+rVV10": "Converged in the same way at its own lattice constant (-0.1%), with a cutoff of 450 eV. PBEsol's points didn't give its barriers, so it had a search of its own, from those paths.", "RPBE": "Converged in the same way at its own lattice constant (+3.1%), with a cutoff of 420 eV. PBEsol's points didn't give its barriers, so it had a search of its own, from those paths.", "search": "The learned potential PET-MAD-S v1.6.0, corrected to this case's 113 PBEsol points, proposed the structures. From 9 unlike places it found 4 sites and traced 27 paths between sites, and 6 exchanges with one surface atom, of which DFT followed the lowest if it came within about 0.6 eV of the hops. Every energy here is DFT's, but which sites a saddle joins, and the stability of each point in other directions, rest on that corrected potential.", "left_out": "The energies have no zero-point or thermal part, and no spin–orbit coupling. The cell is neutral, and the surface has no defects but those named."}, "known_errors": ["No measurement on a strained, capped, alloyed or partly covered metal was compared. Against 87 measured barriers on flat faces, mostly of metals, r²SCAN+rVV10's median error is 26% (0.08 eV), more often too high than too low, which misses our mark of 20%. Between cases that share an adatom or a substrate and differ by over 0.1 eV, it has the right order in 169 of 186 pairs, with a mean error of 47% of the mean difference. The measurements have errors too, and those of different laboratories sometimes differ severalfold. On the 67 that all three have, the median errors are 25% in r²SCAN+rVV10, 26% in PBEsol and 19% in RPBE.", "Against 26 measured adsorption energies of metal atoms, nearly all on metals, r²SCAN+rVV10's median error is 26% (0.53 eV; always guessing the measured median gives 15%), and it binds too strongly in 21. That misses our mark of 10%.", "A harder search from other starts, begun on another potential, was made for 24 random cases of this sort. It changed none of 31 barriers by over 0.03 eV, and 2 more had a value in only one of the searches. Rearranged structures are only met by chance, and it met one over 0.1 eV below the usual search's lowest in 1 of those cases. In one its lowest site was 1.6 eV (20%) higher.", "In 15 random cases on flat metals, two more layers with a finer k-mesh and more vacuum changed barriers by a mean of 0.01 eV (2% of their mean size) and at most 0.03 eV, and adsorption energies by a mean of 0.04 eV (1% or less of their mean size) and at most 0.14 eV. In 1 case the larger cell gave no barrier. In one more the two cells' lowest sites were unlike structures, 2.8 eV apart.", "In 11 random cases on flat metals, a wider cell changed barriers by a mean of 0.01 eV (3% of their mean size) and at most 0.07 eV, and adsorption energies by a mean of 0.04 eV (1% of their mean size) and at most 0.11 eV. In one more the two cells' lowest sites were unlike structures, 1.1 eV apart."], "meanings": "An adsorption energy is from the clean slab and the free atom, and is negative where the atom binds. A barrier for hopping is the highest saddle on the lowest route that was found from the adatom's lowest site to a copy of it, less that site's energy. A structure counts as rearranged, and not as a site, if an atom of the slab has left its place, or if the adatom lies over 2 Å below where it would touch the slab from above (by covalent radii). In an exchange the adatom takes a surface atom's place, and that atom becomes the adatom. Its barrier also counts from the lowest site.", "doubts": ["Some of these results are doubtful; see the notes after them."], "energies_eV": {"barrier for exchange with a surface atom": {"PBEsol": 0.423, "r²SCAN+rVV10": 0.591}, "adsorption energy": {"PBEsol": -7.051, "r²SCAN+rVV10": -6.015, "RPBE": -5.601}, "adsorption energy in the rearranged structure": {"PBEsol": -7.883}}, "not_found": ["The barrier for hopping in the easiest direction isn't given in PBEsol, as its route passes the first saddle of a downhill exchange, so the atom may be trapped on the way.", "The barrier for hopping in the easiest direction isn't given in r²SCAN+rVV10, as its route passes the first saddle of a downhill exchange, so the atom may be trapped on the way.", "The barrier for hopping in the easiest direction isn't given in RPBE, as its route passes the first saddle of a downhill exchange, so the atom may be trapped on the way.", "The barrier for exchange with a surface atom isn't given in RPBE, as its search missed PBEsol's route, whose saddles it converged at up to 0.52 eV.", "The energy after an exchange from the adatom's lowest site isn't given in PBEsol, as a structure that it uses has a whole endless row of the surface slid along, which only so small a cell allows."], "agreement_between_methods": ["The adsorption energy spans 1.450 eV among these 3 methods, or 23% of their mean size.", "They agree on the sign of each energy that more than one of them gives."], "routes_in_PBEsol": {"barrier for exchange with a surface atom": "On the corrected potential the Cu atom that is pushed out ends 2.9 Å from where the adatom was."}, "sites_and_saddles_in_PBEsol": {"lowest site": {"nearest_neighbours_A": "1 W at 2.18", "height_over_the_clean_slab's_outermost_atom_A": 1.4, "most_displaced_atom_of_the_slab": "Cu, by 1.34 Å, with its neighbours 1 Cu at 2.50, 2 Cu at 2.52, 1 Cu at 2.55, 1 Cu at 2.62, 2 W at 2.66, 1 Cu at 2.71 Å", "adatom's_Bader_charge_e": -0.24, "adatom's_Hirshfeld_moment_muB_along_the_top_layer's": 0.0, "atoms_around_the_adatom_A": "Ru 0.00 0.00 0.00; W -1.13 1.28 -1.36; Cu -1.13 -1.61 -1.45; Cu 1.48 1.33 -1.47; Cu 1.43 -1.61 -1.42; Cu 0.15 -0.20 -3.19; Cu 0.10 3.61 -1.18; Cu -2.38 -0.18 -3.20; Cu 0.15 2.33 -3.35; Cu -3.65 1.24 -1.52; Cu 2.64 -0.19 -3.23"}, "saddle of the hop, whose barrier isn't given": {"energy_over_the_lowest_site_eV": 0.629, "nearest_neighbours_A": "1 W at 2.14", "height_over_the_clean_slab's_outermost_atom_A": 1.59, "most_displaced_atom_of_the_slab": "Cu, by 1.33 Å, with its neighbours 1 Cu at 2.51, 1 Cu at 2.53, 2 Cu at 2.54, 1 Cu at 2.59, 1 W at 2.62, 1 W at 2.65, 1 Cu at 2.72 Å", "adatom's_Bader_charge_e": -0.17, "adatom's_Hirshfeld_moment_muB_along_the_top_layer's": 0.0, "adatom's_rough_share_of_the_motion_along_the_path": 0.94, "atoms_around_the_adatom_A": "Ru 0.00 0.00 0.00; W 0.00 1.37 -1.64; Cu 0.00 -1.61 -1.75; Cu 2.53 1.26 -1.60; Cu -2.53 1.26 -1.60; Cu 2.48 -1.41 -1.59; Cu -2.48 -1.41 -1.59; Cu -1.26 -0.14 -3.43; Cu 1.26 -0.14 -3.43; Cu -1.26 3.66 -1.37; Cu 1.26 3.66 -1.37"}, "saddle of the exchange": {"energy_over_the_lowest_site_eV": 0.423, "nearest_neighbours_A": "1 W at 2.25, 1 Cu at 2.35, 1 Cu at 2.40", "height_over_the_clean_slab's_outermost_atom_A": 0.63, "most_displaced_atom_of_the_slab": "Cu, by 1.51 Å, with its neighbours 1 Cu at 2.30, 1 Cu at 2.33, 1 Cu at 2.35, 1 Cu at 2.51, 1 Cu at 2.53, 1 W at 2.58, 1 W at 2.59 Å", "adatom's_Bader_charge_e": -0.24, "adatom's_Hirshfeld_moment_muB_along_the_top_layer's": 0.0, "adatom's_rough_share_of_the_motion_along_the_path": 0.4, "atoms_around_the_adatom_A": "Ru 0.00 0.00 0.00; W -1.73 1.31 -0.59; Cu 0.82 2.11 -0.63; Cu 0.55 -2.30 -0.44; Cu -1.99 -1.40 -0.66; Cu -0.68 -0.05 -2.51; Cu 1.75 0.11 -2.36; Cu 2.94 -1.19 -0.71; W 3.22 1.45 -0.64; Cu -0.60 2.52 -2.59; Cu -0.68 -2.55 -2.55; Cu -0.86 3.75 -0.42; Cu 1.84 -2.49 -2.53; Cu -3.19 0.00 -2.42; Cu 1.98 2.59 -2.63"}, "end of the exchange": {"energy_over_the_lowest_site_eV": -0.463, "nearest_neighbours_A": "1 W at 2.38, 1 Cu at 2.42, 1 Cu at 2.47, 1 W at 2.48, 2 Cu at 2.52", "height_over_the_clean_slab's_outermost_atom_A": 0.07, "most_displaced_atom_of_the_slab": "Cu, by 2.31 Å, with its neighbours 1 Cu at 2.34, 1 Ru at 2.42, 1 Cu at 2.55, 1 W at 2.70 Å", "adatom's_Bader_charge_e": -0.29, "adatom's_Hirshfeld_moment_muB_along_the_top_layer's": 0.0, "atoms_around_the_adatom_A": "Ru 0.00 0.00 0.00; W 0.97 2.18 -0.08; Cu -1.04 -1.44 1.65; Cu -0.34 1.19 -2.14; W 0.89 -2.32 -0.03; Cu -0.36 -1.37 -2.08; Cu 2.51 -0.11 0.16; Cu -2.67 -0.10 0.22; Cu -1.56 2.27 -0.18; Cu -1.61 -2.67 -0.26; Cu 2.18 1.12 -2.03; Cu 2.17 -1.35 -2.01; Cu -2.83 1.10 -2.01; Cu -2.86 -1.36 -2.01; Cu 0.93 -0.12 -3.82; Cu -0.30 3.66 -1.90; Cu -1.60 -0.12 -3.82; Cu 3.50 2.23 -0.18"}, "other site 1": {"energy_over_the_lowest_site_eV": 0.0, "nearest_neighbours_A": "1 W at 2.18", "height_over_the_clean_slab's_outermost_atom_A": 1.4, "most_displaced_atom_of_the_slab": "Cu, by 1.33 Å, with its neighbours 1 Cu at 2.47, 1 Cu at 2.50, 1 Cu at 2.52, 1 Cu at 2.58, 1 Cu at 2.59, 1 Cu at 2.60, 1 W at 2.66, 1 W at 2.68 Å", "adatom's_Bader_charge_e": -0.24, "adatom's_Hirshfeld_moment_muB_along_the_top_layer's": 0.0, "atoms_around_the_adatom_A": "Ru 0.00 0.00 0.00; W 1.14 1.27 -1.36; Cu 1.14 -1.61 -1.45; Cu -1.47 1.32 -1.48; Cu -1.42 -1.62 -1.42; Cu -0.14 -0.20 -3.19; Cu -0.10 3.61 -1.18; Cu 2.38 -0.18 -3.20; Cu -0.14 2.32 -3.35; Cu 3.65 1.23 -1.52; Cu -2.64 -0.19 -3.23"}, "rearranged structure": {"energy_over_the_lowest_site_eV": -0.833, "nearest_neighbours_A": "2 W at 2.40, 2 Cu at 2.58", "height_over_the_clean_slab's_outermost_atom_A": -0.07, "most_displaced_atom_of_the_slab": "Cu, by 2.47 Å, with its neighbours 1 Cu at 2.39, 1 Cu at 2.47, 1 Cu at 2.51, 1 Cu at 2.52, 1 Cu at 2.57, 2 Cu at 2.58, 1 Ru at 2.60, 1 Cu at 2.82 Å", "adatom's_Bader_charge_e": -0.39, "adatom's_Hirshfeld_moment_muB_along_the_top_layer's": 0.0, "atoms_around_the_adatom_A": "Ru 0.00 0.00 0.00; W 0.11 -2.39 0.04; W 0.08 2.40 0.05; Cu 1.18 -1.25 -1.93; Cu 1.17 1.27 -1.92; Cu -2.60 0.08 0.01; Cu -1.38 -1.25 -1.82; Cu -1.38 1.28 -1.83; Cu 2.42 -1.26 0.29; Cu 2.42 1.28 0.30; Cu -2.59 -2.50 0.00; Cu -0.14 0.01 -3.65; Cu -2.64 2.55 -0.06"}}, "in_the_other_searches": {"r²SCAN+rVV10": {"lowest site": {"nearest_neighbours_A": "1 W at 2.18", "size_of_the_adatom's_moment_muB": 0.38}, "saddle of the easiest hop": {"nearest_neighbours_A": "1 W at 2.15", "size_of_the_adatom's_moment_muB": 0.77}}, "RPBE": {"lowest site": {"nearest_neighbours_A": "1 W at 2.20", "size_of_the_adatom's_moment_muB": 0.01}, "saddle of the easiest hop": {"nearest_neighbours_A": "1 W at 2.16", "size_of_the_adatom's_moment_muB": 0.12}}}, "clean_surface": {"work_function_eV": {"PBEsol": 4.61, "r²SCAN+rVV10": 4.69, "RPBE": 4.44}, "top_layer's_d_band_centre_from_the_Fermi_level_eV": {"PBEsol": {"Cu": -2.6, "W": -0.45}}, "largest_Hirshfeld_moment_of_an_atom_muB": {"PBEsol": 0.4, "r²SCAN+rVV10": 1.76, "RPBE": 1.66}}, "free_atom": {"moment_muB": {"PBEsol": 4.0, "r²SCAN+rVV10": 4.0, "RPBE": 4.0}}, "notes_on_the_results": {"doubts": ["The search in r²SCAN+rVV10 ended with a site or path that DFT hadn't converged and that might change a barrier.", "In r²SCAN+rVV10 the routes are those of an earlier round of the search. The last round's corrected potential lost one of them, or put its site or top at a point that DFT hadn't converged, within 0.1 eV.", "PBEsol converged on a lower minimum than the one given, which the search's last paths don't include, so it may have missed a lower site.", "r²SCAN+rVV10 converged on a lower minimum than the one given, which the search's last paths don't include, so it may have missed a lower site.", "RPBE converged on a lower minimum than the one given, which the search's last paths don't include, so it may have missed a lower site.", "The search met a structure in which the atom has gone beneath the surface, or displaced or reacted with its atoms, and which is 0.83 eV lower in PBEsol, 0.49 eV lower in r²SCAN+rVV10 and 0.57 eV lower in RPBE. So any barriers are those of a metastable adatom, and the barrier to that structure, which wasn't calculated, may be lower.", "In PBEsol a path between sites that is lower than the hop leads down into a rearranged structure, on the corrected potential. It wasn't counted as a hop, so the atom may well sink or react before it hops, and no rates are given.", "At the rearranged structure an atom far from the adatom has moved by 1.3 Å, so its energy probably depends on the cell's size."]}, "run_times": ["r²SCAN+rVV10 relaxation of a bulk metal in the DFT code (1 atoms): 8 s on 8 vCPUs (AMD EPYC).", "r²SCAN+rVV10 relaxation of a clean slab (80 atoms): 1,097 s on 16 vCPUs (AMD EPYC).", "PBEsol relaxation of a bulk metal in the DFT code (1 atoms): 7 s on 8 vCPUs (AMD EPYC).", "PBEsol relaxation of a clean slab, 2 runs (80 atoms): 72 to 1,019 s each on 16 vCPUs (AMD EPYC).", "search for sites and paths on the learned potential PET-MAD-S v1.6.0 (81 atoms): 890 s on 8 vCPUs (AMD EPYC).", "PBEsol single points that steer the search in the DFT code, 17 runs (81 atoms): 275 to 1,448 s each on 16 vCPUs (AMD EPYC, AMD EPYC 9755, Intel Xeon, Intel Xeon 6975P-C).", "search for sites and paths on the learned potential PET-MAD-S v1.6.0, corrected to the DFT points so far, 2 runs (81 atoms): 1,045 to 2,745 s each on 8 vCPUs (AMD EPYC).", "PBEsol points that settle a minimum, and its search for lower states, in the DFT code, 7 runs (81 atoms): 543 to 2,222 s each on 16 vCPUs (AMD EPYC, AMD EPYC 9755, Intel Xeon, Intel Xeon 6975P-C).", "PBEsol points that settle a saddle, and its search for lower states, in the DFT code, 9 runs (81 atoms): 689 to 1,915 s each on 16 vCPUs (AMD EPYC, AMD EPYC 9755, Intel Xeon).", "search for sites and paths on the learned potential PET-MAD-S v1.6.0, corrected to the DFT points so far, 40 runs (81 atoms): 665 to 8,281 s each on 16 vCPUs (AMD EPYC, Intel Xeon).", "PBEsol single point of a clean slab, with the search for lower states, in the DFT code (80 atoms): 892 s on 16 vCPUs (AMD EPYC).", "PBEsol states of a free atom in the DFT code (1 atoms): 14 s on 8 vCPUs (AMD EPYC).", "PBEsol single points for the adatom's vibrations in the DFT code, 2 runs (81 atoms): 191 to 651 s each on 16 vCPUs (AMD EPYC, Intel Xeon).", "r²SCAN+rVV10 single point of a clean slab, with the search for lower states, in the DFT code (80 atoms): 1,216 s on 16 vCPUs (AMD EPYC).", "r²SCAN+rVV10 states of a free atom in the DFT code (1 atoms): 40 s on 8 vCPUs (AMD EPYC).", "r²SCAN+rVV10 points that settle a saddle, and its search for lower states, in the DFT code, 12 runs (81 atoms): 1,716 to 7,808 s each on 16 vCPUs (AMD EPYC, AMD EPYC 9755, Intel Xeon, Intel Xeon Platinum 8488C).", "r²SCAN+rVV10 points that settle a minimum, and its search for lower states, in the DFT code, 11 runs (81 atoms): 1,387 to 8,176 s each on 16 vCPUs (AMD EPYC, AMD EPYC 9755, Intel Xeon, Intel Xeon 6975P-C).", "r²SCAN+rVV10 single points that steer the search in the DFT code, 23 runs (81 atoms): 431 to 4,173 s each on 16 vCPUs (AMD EPYC, Intel Xeon, Intel Xeon Platinum 8259CL).", "r²SCAN+rVV10 points that settle a minimum, and its search for lower states, in the DFT code, 17 runs (81 atoms): 75 to 174 s each on one H100.", "r²SCAN+rVV10 points that settle a saddle, and its search for lower states, in the DFT code, 20 runs (81 atoms): 81 to 210 s each on one H100.", "r²SCAN+rVV10 single points that steer the search in the DFT code, 36 runs (81 atoms): 25 to 85 s each on one H100.", "RPBE relaxation of a bulk metal in the DFT code (1 atoms): 6 s on 8 vCPUs (AMD EPYC).", "RPBE relaxation of a clean slab, 2 runs (80 atoms): 41 to 694 s each on 16 vCPUs (AMD EPYC).", "RPBE single point of a clean slab, with the search for lower states, in the DFT code (80 atoms): 977 s on 16 vCPUs (AMD EPYC).", "RPBE states of a free atom in the DFT code (1 atoms): 16 s on 8 vCPUs (AMD EPYC).", "RPBE points that settle a saddle, and its search for lower states, in the DFT code, 15 runs (81 atoms): 1,054 to 6,077 s each on 16 vCPUs (AMD EPYC, AMD EPYC 9755, Intel Xeon).", "RPBE points that settle a minimum, and its search for lower states, in the DFT code, 12 runs (81 atoms): 676 to 2,772 s each on 16 vCPUs (AMD EPYC, AMD EPYC 9755, Intel Xeon).", "search for sites and paths on the learned potential PET-OMat-S v1.0.0, corrected to the DFT points so far, 28 runs (81 atoms): 733 to 4,113 s each on 16 vCPUs (AMD EPYC, Intel Xeon).", "RPBE single points that steer the search in the DFT code, 21 runs (81 atoms): 411 to 3,114 s each on 16 vCPUs (AMD EPYC, AMD EPYC 9755, Intel Xeon).", "RPBE single points that steer the search in the DFT code, 34 runs (81 atoms): 20 to 75 s each on one H100.", "RPBE points that settle a minimum, and its search for lower states, in the DFT code, 8 runs (81 atoms): 49 to 85 s each on one H100.", "RPBE points that settle a saddle, and its search for lower states, in the DFT code, 25 runs (81 atoms): 58 to 180 s each on one H100.", "PBEsol single points that steer the search in the DFT code, 4 runs (81 atoms): 15 to 41 s each on one H100.", "PBEsol points that settle a minimum, and its search for lower states, in the DFT code (81 atoms): 44 s on one H100.", "PBEsol points that settle a saddle, and its search for lower states, in the DFT code, 3 runs (81 atoms): 49 to 74 s each on one H100.", "PBEsol relaxation of a clean slab (80 atoms): 22 s on one H100.", "PBEsol single point of a clean slab, with the search for lower states, in the DFT code (80 atoms): 28 s on one H100.", "r²SCAN+rVV10 relaxation of a clean slab (80 atoms): 20 s on one H100.", "r²SCAN+rVV10 single point of a clean slab, with the search for lower states, in the DFT code (80 atoms): 64 s on one H100.", "RPBE relaxation of a clean slab (80 atoms): 20 s on one H100.", "RPBE single point of a clean slab, with the search for lower states, in the DFT code (80 atoms): 56 s on one H100."]}